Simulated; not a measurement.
{"material": "amorphous Si₆₆Mg₃₄ oxide", "nominal_atomic_percent": {"Mg": 12.78, "O": 62.41, "Si": 24.81}, "how_its_cells_were_made": "The learned potential PET-MAD-S 1.6 cooled 6 melts of about 101 atoms (starting temperature 3600 to 4200 K) at 79 to 91 K/ps, with its pressure corrected to DFT's, to 45% of their starting temperature, and then to 300 K in a few ps. VASP, in r²SCAN+rVV10 without spin, then relaxed each glass's atoms and volume at 0 K. Springs kept the hot anions from pairing. So fast a quench leaves more disorder than a real glass has, and the composition may really crystallise or unmix.", "cell": "Number 5 of 6. One cell's values scatter about the glass's.", "atoms_in_the_cell": {"Mg": 13, "O": 63, "Si": 25}, "structure": {"method": "A learned potential's quench, last relaxed in r²SCAN+rVV10 by our DFT code.", "cubic_cell_side_angstrom": 10.883, "positions_angstrom": {"Mg": [[5.85, 6.36, 3.51], [5.64, 9.25, 7.61], [4.64, 5.87, 6.3], [7.95, 4.71, 3.98], [2.92, 2.86, 6.21], [1.36, 7.31, 2.2], [3.47, 7.88, 4.55], [0.24, 4.14, 6.09], [10.51, 3.86, 0.74], [6.17, 1.26, 9.32], [2.7, 2.6, 10.77], [3.69, 0.35, 8.57], [3.57, 0.43, 3.91]], "O": [[9.21, 9.73, 1.15], [1.93, 3.97, 5.01], [7.51, 9.36, 3.25], [9.71, 3.38, 9.97], [10.78, 0.49, 8.28], [8.41, 6.42, 7.4], [0.1, 5.65, 7.21], [2.81, 4.49, 9.73], [3.39, 3.93, 2.78], [8.3, 1.23, 8.98], [0.61, 5.74, 10.54], [4.28, 1.67, 5.3], [1.12, 2.79, 7.33], [0.24, 9.27, 2.89], [5.18, 10.42, 3.03], [4.02, 4.17, 7.26], [9.08, 3.85, 5.35], [4.36, 2.44, 9.36], [8.65, 10.03, 7.35], [9.16, 4.44, 2.0], [2.34, 0.62, 7.08], [9.26, 6.73, 0.62], [5.15, 6.68, 1.75], [1.5, 9.02, 7.14], [0.4, 8.21, 0.53], [7.8, 6.4, 2.88], [2.08, 1.29, 9.47], [2.77, 6.57, 0.6], [3.19, 9.8, 5.15], [5.39, 4.9, 9.4], [5.39, 8.15, 4.37], [8.03, 3.51, 7.81], [5.92, 10.12, 9.37], [1.06, 2.6, 1.08], [7.28, 0.58, 1.78], [6.84, 2.31, 5.75], [5.05, 0.33, 0.51], [5.04, 3.75, 0.82], [0.87, 10.78, 5.16], [10.68, 0.94, 3.01], [7.65, 8.29, 5.73], [10.15, 7.48, 9.03], [3.27, 7.25, 6.48], [7.22, 5.33, 0.39], [9.22, 1.57, 6.54], [0.67, 10.88, 0.78], [1.41, 5.75, 3.18], [5.88, 7.33, 7.35], [3.84, 5.85, 4.42], [5.11, 2.0, 2.64], [6.19, 10.58, 5.36], [3.77, 9.28, 8.19], [6.12, 4.32, 3.25], [2.32, 7.09, 8.94], [3.04, 8.18, 2.56], [7.01, 2.96, 10.16], [6.74, 9.11, 0.76], [6.66, 5.77, 5.44], [5.43, 0.79, 7.51], [9.41, 10.06, 4.78], [2.44, 0.89, 2.51], [10.14, 8.05, 6.41], [4.23, 8.69, 0.18]], "Si": [[4.94, 3.63, 2.47], [9.99, 6.82, 7.5], [10.72, 10.51, 3.97], [8.32, 5.73, 1.53], [2.6, 4.92, 3.86], [7.74, 9.88, 1.75], [5.67, 1.18, 5.96], [7.16, 6.89, 6.49], [4.18, 3.97, 8.83], [3.93, 7.54, 1.35], [1.03, 1.19, 1.88], [9.25, 0.57, 7.8], [6.13, 9.52, 4.1], [2.0, 10.18, 6.14], [8.26, 2.87, 6.31], [2.2, 5.99, 10.09], [10.79, 9.58, 1.29], [6.17, 4.32, 10.7], [2.76, 8.1, 7.72], [5.67, 0.7, 1.97], [5.46, 9.66, 10.82], [10.46, 7.04, 10.52], [8.41, 2.9, 9.27], [9.01, 9.11, 6.03], [1.22, 1.41, 8.13]]}}, "density": {"method": "The volume that VASP's r²SCAN+rVV10 gave after the learned potential's quench.", "known_error": "It was 4% from the measured density (root mean square) in 45 oxide glasses and dense films.", "g_per_cm3": 2.61}, "thermal_conductivity": {"method": "Calculated by the harmonic theory of Allen and Feldman, in r²SCAN+rVV10 without spin, by our plane-wave PAW DFT code. That relaxed the cell's atoms again at its volume, to 0.003 eV/Å, and found its force constants by perturbation theory, at 500 eV and Γ. They were interpolated to 4×4×4 wavevectors, with the long-ranged forces of the Born charges. A mode's diffusivity sums its couplings to the others by the heat flux, and we gave that sum's delta function a Gaussian's standard deviation of 1.4 meV, which is four spacings of the lower half of the modes. The modes have Bose–Einstein statistics, and the structure is frozen at every temperature. Anharmonicity, the long free paths of sound waves, any electrons' heat and a film's interfaces are left out.", "known_error": "It usually reads low, and it failed its check on films. For about 55 bulk oxide glasses at room temperature, it gave a median 0.8 of the measured value, and 0.65 to 1.1 for eight in ten. About a quarter of those were measured as diffusivities, which we multiplied by our own heat capacities. For 19 oxide and nitride films the median was 0.8 too, but that range was 0.5 to 1.6, and it predicted the changes between one laboratory's films no better than assuming none. In–Zn and In–Ga–Zn oxides read 0.45 to 0.75, and no oxide of Hf or Zr could be checked. Other temperatures are nearly unchecked, and the cold values can be much lower still, as Si₃N₄'s was at 100 K.", "cautions": ["Some of these results are doubtful; see the notes after them."], "at_300_k_w_per_m_k": 0.933, "along_x_y_and_z_at_300_k_w_per_m_k": [0.894, 0.859, 1.05], "by_temperature_w_per_m_k": {"100 K": 0.449, "150 K": 0.639, "200 K": 0.771, "250 K": 0.865, "300 K": 0.933, "400 K": 1.02, "500 K": 1.08, "600 K": 1.11}, "notes_on_the_results": {"cautions": ["In this cell, some interpolated modes away from Γ are imaginary, and are left out."]}}, "dielectric_response": {"method": "Perturbation theory in r²SCAN+rVV10 by our DFT code, on a shifted 2×2×2 mesh, with the ions' part from the harmonic modes at Γ. One soft mode can dominate that part in a cell.", "known_error": "These weren't themselves checked against measurements. In 356 oxide cells both constants were a median 2% above those of a method in VASP, whose static constant erred by about 25% against measured oxides. That one was 1.6 to 1.8 times too high for five of nine films with much La or Zr, and only 0.4 to 0.6 of the four highest measured constants, those of Nb₂O₅, SrTa₂O₆, LaLuO₃ and a bismuth borate.", "electronic_dielectric_constant": 2.43, "static_dielectric_constant": 6.35, "mean_born_charges_e": {"Mg": 2.03, "O": -1.65, "Si": 3.11}}, "run_times": ["r²SCAN+rVV10 relaxation, perturbation theory with a field and Allen–Feldman sums in our DFT code (101 atoms): 365 s on 16 vCPUs (AMD EPYC)."]}